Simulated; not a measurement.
{"formula": "Zr2WAl3", "space_group": "R-3m", "property": "electric field gradients and quadrupole couplings", "method": {"name": "r²SCAN", "program": "dft", "known_error": "In our tests on 74 crystals, 83 quadrupole couplings of various elements lay typically 10% from the measured ones, and within 25% four times in five, though small ones can be far off."}, "notes": ["The gradients are for atoms at rest. Vzz is the tensor's principal value of largest size. A coupling is the size of eQVzz/h, for the isotope's tabulated quadrupole moment Q (Stone, IAEA, INDC(NDS)-0833, 2021).", "Spin–orbit coupling is left out, which can move the gradients at and beside W. In our tests it moved some heavy elements' by next to nothing, and Bi's in Bi₂Se₃ by over half.", "We haven't compared a gradient at W with measurement, so the known error doesn't cover it."], "caution": "Some of these results are doubtful; see the notes after them.", "values": {"sites": {"Zr": {"Vzz_1e21_V_per_m2": 6.11, "asymmetry": 0.0, "isotope": "91Zr", "quadrupole_coupling_size_MHz": 26.0, "highest_NQR_line_MHz": 7.81}, "W": {"Vzz_1e21_V_per_m2": 15.8, "asymmetry": 0.0}, "Al": {"Vzz_1e21_V_per_m2": -3.3, "asymmetry": 0.01, "Vzz_axis": "towards a neighbouring W", "isotope": "27Al", "quadrupole_coupling_size_MHz": 11.7, "highest_NQR_line_MHz": 3.51}}}, "structure": {"cell": {"a": 5.317, "c": 13.144}, "sites": [["Zr", "6c", 0, 0, 0.3714], ["W", "3a", 0, 0, 0], ["Al", "9d", 0.5, 0, 0.5]], "relaxed_in": "r²SCAN", "starting_structure": "a guess, made by putting other elements into a known structure and scaling its cell"}, "ground_state": {"method": "r²SCAN", "program": "dft", "energy_above_hull_meV_per_atom": 61, "magnetic_order": "none"}, "notes_on_the_results": {"notes": ["Among the atoms of Al, Vzz lies along 3 different directions.", "By Löwdin's projections, Al's p orbital along the axis of Vzz holds 0.95 electrons, and the two across it 0.76 each on average. These counts move charge from anions to cations, so they compare only between sites with like neighbours, and to about 0.03 electron. In our tests an imbalance of under 0.2 electron followed the gradient poorly.", "At Zr and W, a coarser mesh of k-points may change the gradient by up to a quarter, or by 0.04 × 10²¹ V/m² where it is small."]}, "run_times": {"this_property": ["r²SCAN single point with electric field gradients (6 atoms, 16×16×16 k-mesh): 9 s on 16 vCPUs (AMD EPYC).", "r²SCAN single point with electric field gradients (6 atoms, 12×12×12 k-mesh): 15 s on 4 vCPUs (AMD EPYC).", "r²SCAN single point (6 atoms, 1,024 k-points): 12 s on 4 vCPUs (AMD EPYC).", "Together these used 4.2 vCPU-minutes."]}}